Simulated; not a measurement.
{"formula": "TmCoGa5", "space_group": "P4/mmm", "property": "plasma frequency and Fermi velocity", "method": {"name": "r²SCAN", "program": "Our DFT code and BoltzTraP2 26.3.1", "known_error": "In our tests on 28 metals, its plasma frequencies missed the measured ones by 13% in the median and were mostly too high, most of all in the magnets Fe and FeSn, at 1.7 and 2.6 times the measured."}, "notes": ["BoltzTraP2 interpolated the bands from 432 irreducible k-points. The sums over the Fermi surface are at 300 K, without spin–orbit coupling. The plasma frequency is Drude's, unscreened. All electrons are taken to have one mean free path λ, which isn't calculated. Correlations that make electrons heavier are left out.", "The remaining notes are on the crystal's structure and ground state.", "Tm is calculated as trivalent, with its 4f electrons held in the core, so their moment and levels are left out. Its PAW file is pslibrary's, regenerated with an added f projector that was set by agreement with VASP."], "values": {"plasma_frequency_eV": 4.86, "rms_fermi_velocity_1e5_m_per_s": 7.65, "resistivity_times_mean_free_path_1e-16_ohm_m2": 16.4, "lowest_plasma_frequency_eV": 3.73, "highest_plasma_frequency_eV": 5.34, "resistivity_times_mean_free_path_along_best_axis_1e-16_ohm_m2": 13.7, "resistivity_times_mean_free_path_along_worst_axis_1e-16_ohm_m2": 26.7}, "structure": {"cell": {"a": 4.158, "c": 6.7}, "sites": [["Tm", "1a", 0, 0, 0], ["Co", "1b", 0, 0, 0.5], ["Ga", "1c", 0.5, 0.5, 0], ["Ga", "4i", 0, 0.5, 0.3096]], "relaxed_in": "r²SCAN", "starting_structure": "a calculated one from the Materials Project"}, "ground_state": {"method": "r²SCAN", "program": "our DFT code", "energy_above_hull_meV_per_atom": 0, "magnetic_order_without_4f_moments": "none"}, "notes_on_the_results": {"notes": ["The plasma frequency is 5.34 eV in the ab plane and 3.73 along c, with a root mean square of 4.86. On their own k-mesh, these sums have 0.26 states per eV and atom at the Fermi level.", "The resistivity times λ is 13.7 × 10⁻¹⁶ Ω m² in the ab plane and 26.7 along c, with a harmonic mean of 16.4."]}, "run_times": {"this_property": ["Our DFT code, r²SCAN single point with band energies, 2 runs (7 atoms, 384 k-points): 16 s (bands at 75 k-points) and 20 s (bands at 168 k-points) on 4 vCPUs (AMD EPYC).", "Our DFT code, r²SCAN single point with band energies, 3 runs (7 atoms, 384 k-points): from 10 s to 10 s (both of those: bands at 320 k-points) on 16 vCPUs (AMD EPYC), summing to 30 s.", "BoltzTraP2, band interpolation and Boltzmann transport, 3 runs (7 atoms, 5 bands): from 8 s (168 irreducible k-points) to 9 s (432 irreducible k-points) on 4 vCPUs (AMD EPYC), summing to 26 s.", "Together these used 12 vCPU-minutes."]}}